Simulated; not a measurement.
{"subject": "Segregation of Cu in place of Al to the Σ5 (210)[001] symmetric tilt boundary of NiAl (CsCl type)", "series": ["Guests in place of Al at the Σ5 (210)[001] symmetric tilt boundary of NiAl (CsCl type), in which the guest changes", "Cu in place of Al at the grain boundaries of NiAl (CsCl type), in which the boundary changes"], "method": "Plane-wave PAW r²SCAN, at a cutoff of 480 eV, with no spin–orbit coupling, zero-point energy or entropy. The periodic cell has 176 sites and one guest for every 0.73 nm² of the boundary, 8.6 Å from its images. Its size is fixed, and its second boundary, whose atoms are held, is 14.4 Å away. The learned potential PET-MAD proposed forms at the boundary from 42 starts. r²SCAN relaxed 6 of those forms, mostly the likeliest to be lowest. The perfect crystal, in a cell of 128 sites, was searched likewise. Throughout, the perfect crystal included, the guest replaces one Al atom. It may prefer another sort of site, which isn't compared here. A guest beside a vacancy wasn't tried, and a large one may lie lower there. Relaxations ran to 0.015 eV/Å, looser than the program's default, on 5 k-points with a Gaussian smearing of 0.25 eV. Each energy is a single point on 27 k-points, at a smearing of 0.15 eV, with a search for lower electronic states, extrapolated to no smearing. In those the program solves a few k-points and interpolates to the rest, which isn't its default, and the search's trials take a coarser mesh. The other cells' meshes are about as dense. The other methods are such single points on r²SCAN's lowest structures, scaled to their own volume of NiAl: PBEsol (360 eV, lengths × 0.9993) and RPBE (360 eV, lengths × 1.0186). Neighbours are an element's atoms up to 1.25 times as far as its nearest. A segregation energy is a form's energy less that of the guest's lowest form in the perfect crystal, so a negative one means that the boundary binds it. Whether the guest would dissolve or precipitate isn't tested.", "known_errors": "In our tests on 6 cases in conducting compounds, twice the area moved the lowest segregation energy by 0.03 eV on average (3% of the mean size, and at most 0.05 eV), and the change in the work of separation by 0.02 eV on average (2% of the mean size, and at most 0.03 eV). Harder searches on other potentials found a form over 0.05 eV lower, in the bulk or at the boundary, in 1 of 20 random cases, and on the faces in 1 of 20. The wider cells were of NiAl, RuAl and TiN, the searches were in those, ZrN and TaN, and neither had a silicide or an antisite.", "lab_check": "Too few measurements could be compared to pass or fail our segregation energies in conducting compounds. Against the only one, a loosely measured free energy in NiAl, r²SCAN bound the guest too strongly, by 438% of the measured size.", "clean_boundary": {"method": "r²SCAN", "crystal": "CsCl type", "sigma": 5, "disorientation_deg": 36.87, "energy_J_m2": 1.189, "excess_volume_A": 0.34, "work_of_separation_J_m2": 3.28, "roomiest_hole_radius_A": 1.98, "roomiest_hole_radius_in_the_bulk_A": 1.6, "repeat_in_coincidence_cells": 1, "found_by": "A search of 932 trials on interatomic potentials, ranked by the learned PET-MAD, varied the grains' slide, the boundary's number of atoms and its repeat, at the crystal's composition. r²SCAN relaxed the lowest candidates, and this is the lowest of those that ended soundly, or the simplest that ties with it."}, "in_the_perfect_crystal": [{"form": "in place of Al", "r²SCAN": {"site_without_the_guest": {"neighbours": "8 Ni at a mean 2.48 Å and 6 Al at a mean 2.86 Å", "Voronoi_volume_A3": 11.7}, "guest_to_neighbours_A": {"Ni": [2.5, 2.5, 2.51, 2.51, 2.51, 2.51, 2.51, 2.51], "Al": [2.82, 2.82, 2.82, 2.82, 2.82, 2.82]}, "guest_Voronoi_volume_A3": 11.9, "largest_move_of_the_host_A": 0.04, "guest_Bader_charge_e": -0.11}}], "at_the_boundary": [{"form": "in place of Al, 0.8 Å from the plane", "such_places_per_nm2": 5.45, "r²SCAN": {"site_without_the_guest": {"neighbours": "6 Ni at a mean 2.48 Å and 8 Al at a mean 2.97 Å", "Voronoi_volume_A3": 13.6}, "guest_to_neighbours_A": {"Ni": [2.5, 2.5, 2.51, 2.52, 2.74, 2.74], "Al": [2.75, 2.75, 2.82, 2.82, 2.82, 2.83, 3.09, 3.25]}, "guest_Voronoi_volume_A3": 13.6, "largest_move_of_the_host_A": 0.06, "guest_Bader_charge_e": -0.18, "segregation_energy_eV": -0.13}}, {"form": "in place of Al, 1.9 Å from the plane", "such_places_per_nm2": 5.45, "r²SCAN": {"site_without_the_guest": {"neighbours": "7 Ni at a mean 2.51 Å and 7 Al at a mean 2.95 Å", "Voronoi_volume_A3": 13.3}, "guest_to_neighbours_A": {"Ni": [2.48, 2.49, 2.53, 2.53, 2.64, 2.71, 2.71], "Al": [2.68, 2.79, 2.79, 2.82, 2.82, 3.07, 3.21]}, "guest_Voronoi_volume_A3": 13.2, "largest_move_of_the_host_A": 0.09, "guest_Bader_charge_e": -0.24, "segregation_energy_eV": -0.05}}, {"form": "in place of Al, 0.8 Å from the plane (the roomiest site)", "such_places_per_nm2": 5.45, "r²SCAN": {"site_without_the_guest": {"neighbours": "6 Ni at a mean 2.47 Å and 8 Al at a mean 3.08 Å", "Voronoi_volume_A3": 13.7}, "guest_to_neighbours_A": {"Ni": [2.41, 2.51, 2.51, 2.57, 2.57, 2.82], "Al": [2.66, 2.78, 2.79, 2.79, 2.79, 2.92]}, "guest_Voronoi_volume_A3": 13.6, "largest_move_of_the_host_A": 0.09, "guest_Bader_charge_e": -0.32, "segregation_energy_eV": -0.05}}, {"form": "in place of Al, 3.4 Å from the plane (the tightest site)", "such_places_per_nm2": 5.45, "r²SCAN": {"site_without_the_guest": {"neighbours": "8 Ni at a mean 2.46 Å and 6 Al at a mean 2.87 Å", "Voronoi_volume_A3": 11.5}, "guest_to_neighbours_A": {"Ni": [2.4, 2.4, 2.45, 2.45, 2.52, 2.52, 2.53, 2.53], "Al": [2.7, 2.71, 2.83, 2.83, 2.9, 3.06]}, "guest_Voronoi_volume_A3": 11.5, "largest_move_of_the_host_A": 0.06, "guest_Bader_charge_e": -0.14, "segregation_energy_eV": 0.0}}, {"form": "in place of Al, 3.5 Å from the plane", "such_places_per_nm2": 5.45, "r²SCAN": {"site_without_the_guest": {"neighbours": "8 Ni at a mean 2.46 Å and 6 Al at a mean 2.88 Å", "Voronoi_volume_A3": 11.5}, "guest_to_neighbours_A": {"Ni": [2.44, 2.44, 2.45, 2.45, 2.49, 2.49, 2.5, 2.5], "Al": [2.74, 2.76, 2.82, 2.82, 2.93, 2.99]}, "guest_Voronoi_volume_A3": 11.6, "largest_move_of_the_host_A": 0.05, "guest_Bader_charge_e": -0.12, "segregation_energy_eV": 0.01}}, {"form": "in place of Al, 2.1 Å from the plane", "such_places_per_nm2": 5.45, "r²SCAN": {"site_without_the_guest": {"neighbours": "8 Ni at a mean 2.46 Å and 7 Al at a mean 3.09 Å", "Voronoi_volume_A3": 11.9}, "guest_to_neighbours_A": {"Ni": [2.43, 2.43, 2.46, 2.46, 2.47, 2.47, 2.49, 2.49], "Al": [2.73, 2.81, 2.81, 2.84, 3.07]}, "guest_Voronoi_volume_A3": 11.8, "largest_move_of_the_host_A": 0.07, "guest_Bader_charge_e": -0.1, "segregation_energy_eV": 0.11}}], "lowest_form": {"segregation_energy_eV": {"r²SCAN": -0.13, "PBEsol": -0.08, "RPBE": -0.13}, "agreement": "The methods agree on the sign. In r²SCAN, PBEsol and RPBE the boundary binds the guest. They span 0.05 eV, or 38% of the largest."}, "cohesion": {"method": "The cell is parted at the weakest cut that was found for the clean boundary (others may be as weak) by 13 Å of vacuum, with a dipole correction, and relaxed. The change in the work of separation is the guest's energy on the faces less that in its lowest form at the boundary (Rice and Wang's measure), so a positive one strengthens it and a negative one embrittles it. This is ideal brittle parting, with no plasticity, and it matters only as far as the guest gathers there. r²SCAN relaxed 4 of the potential's forms on the faces.", "lab_check": "Too few measurements could be compared to pass or fail our changes to cohesion in conducting compounds. r²SCAN had the right sign for 0 of 2 guests that mechanical tests find to strengthen NiAl's boundaries, or for 2 of 2 with the guest left where the cut finds it. No other compound was checked.", "doubts": ["Some of these results are doubtful; see the notes after them."], "with_the_guest_in_its_lowest_form_on_or_just_under_either_face": {"form": "in place of Al, in the outermost plane of a face that ends in Al", "r²SCAN": {"site_without_the_guest": {"neighbours": "4 Ni at a mean 2.40 Å and 4 Al at a mean 2.86 Å"}, "guest_to_neighbours_A": {"Ni": [2.43, 2.43, 2.45, 2.45], "Al": [2.71, 2.79, 2.79, 2.8]}, "largest_move_of_the_host_A": 0.09, "guest_Bader_charge_e": -0.18, "change_in_work_function_eV": 0.04, "segregation_energy_eV": -0.32}, "change_in_work_of_separation_eV_per_guest": {"r²SCAN": -0.19, "PBEsol": -0.19, "RPBE": -0.29}, "at_this_coverage": {"r²SCAN": {"J_m2": -0.04, "percent_of_the_clean_work": -1.3}}, "agreement": "The methods agree on the sign. In r²SCAN, PBEsol and RPBE it lowers the work of separation of the boundary. They span 0.10 eV, or 34% of the largest."}, "with_the_guest_left_where_that_cut_finds_it": {"form": "in place of Al, 0.5 Å beneath the outermost plane of a face that ends in Al and Ni, though open to the vacuum", "r²SCAN": {"site_without_the_guest": {"neighbours": "6 Ni at a mean 2.48 Å and 4 Al at a mean 2.88 Å"}, "guest_to_neighbours_A": {"Ni": [2.48, 2.48, 2.48, 2.48, 2.51, 2.51], "Al": [2.79, 2.82, 2.82, 2.85]}, "largest_move_of_the_host_A": 0.09, "guest_Bader_charge_e": -0.08, "change_in_work_function_eV": -0.03, "segregation_energy_eV": 0.22}, "change_in_work_of_separation_eV_per_guest": {"r²SCAN": 0.35, "PBEsol": 0.35, "RPBE": 0.26}, "at_this_coverage": {"r²SCAN": {"J_m2": 0.08, "percent_of_the_clean_work": 2.3}}, "agreement": "The methods agree on the sign. In r²SCAN, PBEsol and RPBE it raises the work of this parting, which isn't the easiest. They span 0.09 eV, or 26% of the largest."}, "notes_on_the_results": {"doubts": ["In r²SCAN, on the faces, the cell without the guest is magnetic, which may be an artefact."]}}, "structure": {"about": "The lowest form at the boundary, relaxed in r²SCAN, in Å, from the guest outwards. The boundary is normal to z.", "cell": [[5.728, 6.404, 0.0], [-5.728, 6.404, 0.0], [0.0, 0.0, 28.848]], "atoms": "Cu 0.00 0.00 0.00; Ni -1.39 2.07 0.16; Ni 1.39 2.07 0.16; Ni -1.46 -1.71 -1.12; Ni 1.46 -1.71 -1.12; Ni -1.39 0.85 -2.20; Ni 1.39 0.85 -2.21; Al 1.41 -2.01 1.23; Al -1.42 -2.01 1.23; Al 2.81 0.15 -0.23; Al -2.81 0.15 -0.24; Al 1.41 0.66 2.36; Al -1.42 0.66 2.36; Al 0.00 -1.04 -2.91; Al 0.00 2.81 -1.63; Ni 0.00 2.63 2.12; Ni 0.00 -1.24 3.14; Al 0.00 -3.61 -1.61; Al -2.86 -1.03 -2.94; Al 2.86 -1.03 -2.94; Al -2.84 2.80 -1.61; Al 2.84 2.80 -1.61; Ni 0.00 -3.80 2.10; Ni 2.86 2.61 2.10; Ni -2.86 2.61 2.10; Ni 2.85 -1.23 3.13; Ni -2.85 -1.23 3.13; Al 0.00 1.53 -4.17; Ni -1.45 -4.35 0.16; Ni 1.45 -4.35 0.16; Ni 0.00 1.26 4.42; Al 1.44 4.39 1.24; Al -1.44 4.39 1.24; Ni -1.44 -2.97 -3.54; Ni 1.44 -2.97 -3.54; Ni 4.28 0.86 -2.22; Ni -4.28 0.86 -2.22; Al 4.29 0.66 2.38; Al -4.29 0.66 2.38; Ni -1.42 -0.38 -4.81; Ni 1.42 -0.38 -4.82; Ni 1.43 4.74 -1.11; Ni -1.43 4.74 -1.11; Ni 1.43 3.46 -3.55; Ni -1.43 3.46 -3.55; Al 1.43 -3.16 3.89; Al -1.43 -3.16 3.89; Al -2.84 1.53 -4.16; Al 2.84 1.53 -4.16; Al 1.44 3.25 3.89; Al -1.44 3.25 3.89; Al 1.43 -0.61 5.08; Al -1.43 -0.61 5.08; Ni 2.85 1.26 4.41; Ni -2.86 1.26 4.41; Al 0.00 -2.31 -5.47; Ni 0.00 5.17 3.14; Al 0.00 5.39 -2.95; Al 0.00 -6.25 -0.24; Ni 0.00 -2.52 5.77; Al 0.00 -4.87 -4.17; Ni -4.29 -0.36 -4.82; Ni 4.29 -0.36 -4.82; Al -2.86 -2.31 -5.48; Al 2.86 -2.31 -5.48; Ni -1.43 2.18 -6.10; Ni 1.43 2.18 -6.10; Al 4.29 -0.61 5.08; Al -4.29 -0.61 5.08; Al 0.00 0.24 -6.74; Ni 0.00 -5.15 4.42; Al -1.43 1.95 6.37; Al 1.43 1.95 6.37; Al 0.00 4.10 -5.48; Ni 2.86 -2.51 5.77; Ni -2.86 -2.51 5.77; Ni 0.00 3.89 5.76; Ni 0.00 0.04 6.99; Al -2.86 0.24 -6.74; Al 2.86 0.24 -6.74; Ni -2.86 0.04 6.99; Ni 2.86 0.04 6.99; Ni -1.44 -4.23 -6.09; Ni 1.44 -4.23 -6.09; Ni -1.43 -1.70 -7.42; Ni 1.43 -1.70 -7.42; Al -1.43 -4.46 6.37; Al 1.43 -4.46 6.37; Al -1.43 -1.89 7.68; Al 1.43 -1.89 7.68; Al 0.00 2.81 -8.04; Ni 0.00 2.57 8.31; Al 0.00 -3.60 -8.04; Ni -1.43 0.86 -8.65; Ni 1.43 0.86 -8.65; Ni -1.43 4.71 -7.43; Ni 1.44 4.71 -7.43; Al -2.86 2.80 -8.04; Al 2.87 2.80 -8.04; Al -1.43 4.51 7.67; Al 1.43 4.51 7.67; Al -1.43 0.65 8.94; Al 1.43 0.65 8.94; Al 0.00 -6.16 -6.74; Ni 0.00 -3.83 8.31; Ni -2.86 2.57 8.31; Ni 2.86 2.57 8.31; Al 0.00 -1.04 -9.33; Ni 0.00 -6.36 6.98; Ni 0.00 -1.28 9.60; Ni -4.29 0.86 -8.64; Ni 4.30 0.86 -8.65; Al -2.86 -1.04 -9.33; Al 2.86 -1.04 -9.33; Al -4.29 0.65 8.93; Al 4.30 0.65 8.93; Ni -2.86 -1.28 9.60; Ni 2.87 -1.28 9.60; Ni -1.43 -2.91 -9.99; Ni 1.43 -2.91 -9.99; Al 0.00 1.51 -10.53; Ni -1.43 3.49 -9.99; Ni 1.43 3.49 -9.99; Al 0.00 5.37 -9.33; Al -1.43 -3.19 10.24; Al 1.43 -3.19 10.24; Al -1.43 3.21 10.24; Al 1.43 3.21 10.24; Ni 0.00 5.12 9.59; Ni 0.00 1.30 10.88; Al -2.86 1.51 -10.52; Al 2.87 1.51 -10.52; Ni -2.86 1.30 10.88; Ni 2.87 1.30 10.88; Ni -1.43 -0.41 -11.28; Ni 1.43 -0.41 -11.28; Al -1.43 -0.63 11.48; Al 1.43 -0.63 11.48; Al 0.00 -4.89 -10.52; Ni 0.00 -5.10 10.87; Ni -4.29 -0.41 -11.28; Ni 4.30 -0.41 -11.28; Al 0.00 -2.31 -12.03; Al -4.29 -0.63 11.48; Al 4.30 -0.63 11.48; Ni 0.00 -2.52 12.19; Al -2.86 -2.31 -12.03; Al 2.87 -2.31 -12.03; Ni -1.43 2.15 -12.31; Ni 1.43 2.15 -12.31; Al 0.00 4.10 -12.03; Ni -2.86 -2.52 12.19; Ni 2.87 -2.52 12.19; Ni 0.00 3.88 12.19; Al -1.43 1.94 12.81; Al 1.43 1.94 12.81; Ni -1.43 -4.25 -12.31; Ni 1.43 -4.25 -12.31; Al 0.00 0.37 -13.17; Ni 0.00 0.02 13.32; Al -2.86 0.37 -13.17; Al 2.87 0.37 -13.17; Ni -2.86 0.02 13.32; Ni 2.87 0.02 13.32; Al -1.43 -4.46 12.81; Al 1.43 -4.46 12.81; Al -1.43 -1.80 14.18; Al 1.43 -1.80 14.18; Al 0.00 -6.03 -13.17; Ni 0.00 2.69 -14.26; Ni 0.00 -3.71 -14.26; Ni 0.00 -6.39 13.32; Ni -2.86 2.69 -14.26; Ni 2.87 2.69 -14.26; Al -1.43 4.60 14.18; Al 1.43 4.60 14.18"}, "run_times": ["relaxations with the learned potential PET-MAD, which propose the guest's sites, 3 runs (128 to 176 atoms): 65 to 93 s each on 16 vCPUs (AMD EPYC, Intel Xeon).", "r²SCAN relaxation, 10 runs (128 to 176 atoms): 86 to 564 s each on 8 vCPUs (AMD EPYC, AMD EPYC 9755, Intel Xeon).", "r²SCAN single point, with a search for lower electronic states, in the DFT code, 3 runs (128 to 176 atoms): 30 to 138 s each on one H200.", "PBEsol stresses of the perfect crystal, for its lattice, in the DFT code (2 atoms): 5 s on 16 vCPUs (AMD EPYC).", "PBEsol single point, with a search for lower electronic states, in the DFT code, 2 runs (128 to 176 atoms): 21 to 26 s each on one H200.", "PBEsol single point, with a search for lower electronic states, in the DFT code, 2 runs (128 to 176 atoms): 56 to 382 s each on 16 vCPUs (AMD EPYC).", "RPBE stresses of the perfect crystal, for its lattice, in the DFT code (2 atoms): 7 s on 16 vCPUs (AMD EPYC).", "RPBE single point, with a search for lower electronic states, in the DFT code, 3 runs (128 to 176 atoms): 21 to 34 s each on one H200.", "RPBE single point, with a search for lower electronic states, in the DFT code, 2 runs (128 to 176 atoms): 88 to 551 s each on 16 vCPUs (AMD EPYC, AMD EPYC 9755).", "r²SCAN single point, with a search for lower electronic states, in the DFT code, 7 runs (176 atoms): 743 to 2,024 s each on 16 vCPUs (AMD EPYC, AMD EPYC 9755, Intel Xeon).", "r²SCAN relaxation (176 atoms): 12 s on one H100.", "r²SCAN relaxation, 5 runs (176 atoms): 172 to 307 s each on 16 vCPUs (AMD EPYC 9755, Intel Xeon, Intel Xeon 6975P-C).", "r²SCAN single point, with a search for lower electronic states, in the DFT code, 2 runs (176 atoms): 1,943 to 2,435 s each on 32 vCPUs (AMD EPYC, Intel Xeon).", "PBEsol single point, with a search for lower electronic states, in the DFT code, 2 runs (176 atoms): 449 to 1,129 s each on 32 vCPUs (Intel Xeon).", "PBEsol single point, with a search for lower electronic states, in the DFT code (176 atoms): 36 s on one H100.", "RPBE single point, with a search for lower electronic states, in the DFT code, 2 runs (176 atoms): 432 to 458 s each on 32 vCPUs (AMD EPYC, Intel Xeon)."]}